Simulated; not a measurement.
{"material": "amorphous Si₈₆Y₁₄ oxide", "family": "silicate glasses and oxynitrides", "design": {"base": "Si", "second": "Y", "second_percent": 14, "third": null, "third_percent": 0, "fourth": null, "fourth_percent": 0, "nitrogen": 0}, "nominal_atomic_percent": {"O": 65.87, "Si": 29.35, "Y": 4.78}, "method": "The learned potential PET-MAD-S 1.6 cooled 6 melts of about 99 atoms (starting temperature 4100 to 4500 K) at 89 to 99 K/ps, with its pressure corrected to DFT's, to 45% of their starting temperature, and then to 300 K in a few ps. r²SCAN+rVV10 then relaxed each glass's atoms and volume at 0 K. Springs kept the hot anions from pairing. So fast a quench leaves more disorder than a real glass has, and the composition may really crystallise or unmix. VASP then calculated the cells in r²SCAN+rVV10 at one k-point, without spin. A cell counts as relaxed if no force is over 0.15 eV/Å. A learned potential proposes how the ions follow a strain or a field, and directions in which it slides are pinned. That can leave one cell's modulus a fifth too high. The moduli are Voigt's averages, an upper bound. Neighbours are counted within 1.32 times the cation's usual distance to its three nearest anions, and their means are over the cations. The mean bond length averages each kind of bond's median. The formation energy is from the elements' crystals and molecules, whose runs had their own cutoff and k-meshes, with no correction. The electrons' responses are plain r²SCAN's. The spectrum is of independent electrons on a finer mesh, with the empty bands raised by HSE06's shift. Tauc's line is fitted where α is 30,000 to 200,000 per cm, and no gap is given where it ends well below the cells' lowest transitions. The index is at 633 nm, from ε∞ in a finite field, with that spectrum's dispersion.", "check_against_measurements": {"summary": "Against measurements on dense films and bulk glasses of oxides and oxynitrides, this method's mean error, and its root-mean-square error in a change, were: density 1% low and 5% (45 cases); Young's modulus 18% low and 21% (29 cases); index 1% high and 3% (34 cases); dielectric constant κ 3% low and 37% (76 cases); Tauc gap 13% low and 23% (31 cases, and 1 with no value). Over amorphous materials of all sorts, they were 1% high and 2% for 50 bond lengths, and 1% high and 13% for 53 coordination numbers. No formation energy or thermal conductivity was compared.", "properties": {"density": {"bar": "met", "least_change_taken_as_resolved": "12%"}, "Young's modulus": {"bar": "missed, with an error in a change of 21% (23% among films), against a bar of 11% and 64% for predicting no change", "least_change_taken_as_resolved": "26%"}, "refractive index": {"bar": "missed, with an error in a change of 4.1% among films, against a bar of 3.5% and 19% for predicting no change", "least_change_taken_as_resolved": "7%"}, "dielectric constant κ": {"bar": "missed, with an error in a change of 37% (45% among films), against a bar of 15% and 90% for predicting no change", "least_change_taken_as_resolved": "57%"}, "Tauc gap": {"bar": "missed, with an error in a change of 23%, against a bar of 9% and 39% for predicting no change", "least_change_taken_as_resolved": "26%"}, "mean bond length": {"bar": "missed, with an error in a change of 2.7% among films, against a bar of 2% and 22% for predicting no change", "least_change_taken_as_resolved": "4%"}, "mean coordination number": {"bar": "missed, with an error in a change of 13% (15% among films), against a bar of 10% and 69% for predicting no change", "least_change_taken_as_resolved": "17%"}}}, "density_g_per_cm3": {"mean": 2.705, "standard_error": 0.043, "cells": 6}, "youngs_modulus_gpa": {"mean": 72.688, "standard_error": 3.443, "cells": 4}, "refractive_index": {"mean": 1.543, "standard_error": 0.011, "cells": 4}, "static_dielectric_constant": {"mean": 5.526, "standard_error": 0.301, "cells": 4}, "tauc_gap_ev": {"mean": 6.652, "standard_error": 0.113, "cells": 4}, "mean_coordination": {"mean": 4.271, "standard_error": 0.034, "cells": 6}, "mean_bond_length_angstrom": {"mean": 1.75, "standard_error": 0.014, "cells": 6}, "formation_energy_ev_per_atom": {"mean": -3.069, "standard_error": 0.012, "cells": 6}, "reuss_lower_bound_on_youngs_modulus_gpa": 63.922, "neighbours": {"O": {"Si": {"number": 1.791, "median_distance_angstrom": 1.621}, "Y": {"number": 0.421, "median_distance_angstrom": 2.299}}, "Si": {"O": {"number": 4.011, "median_distance_angstrom": 1.621}}, "Y": {"O": {"number": 5.893, "median_distance_angstrom": 2.299}}}, "spectrum": {"note": "Near and below the gap it includes the defect states that so fast a quench leaves.", "photon_energy_ev": [5.7, 6.2, 6.7, 7.2, 7.7, 8.2, 8.7, 9.2, 9.7], "epsilon_2": [0.0, 0.006, 0.035, 0.103, 0.226, 0.494, 0.734, 0.976, 1.285]}, "notes_on_the_results": {"remarks": ["Cell 3 gave no elastic constants. They came out unstable, which this method's noise can cause.", "Cell 5 gave no elastic constants. They came out unstable, which this method's noise can cause.", "HSE06's highest filled and lowest empty levels at Γ, which may be a defect's, lie 5.96, 5.66, 5.89, 6.06 eV apart in the cells. It puts the six levels on each side of the gap 1.19 eV further apart, on average, than r²SCAN does.", "Tauc's line is fitted to the cells' mean r²SCAN spectrum of independent electrons, raised by that much, where α is 30,000 to 200,000 cm⁻¹. α first reaches 10,000 cm⁻¹ at 6.95 eV and 100,000 cm⁻¹ at 8.10 eV.", "The cells' own indices are 1.534, 1.573, 1.543, 1.524, and those cells' mean density is 2.668 g/cm³."]}, "run_times": ["melt and quench on the learned potential PET-MAD-S 1.6 (with VASP's single points, to correct its pressure), 6 runs (97 to 102 atoms): 2,864 to 11,192 s each on 4 vCPUs (AMD EPYC, Intel Xeon).", "r²SCAN+rVV10 relaxation in VASP, 6 runs (97 to 102 atoms): 218 to 645 s each on 16 vCPUs (AMD EPYC, Intel Xeon).", "r²SCAN response to a field in VASP, 4 runs (97 to 102 atoms): 1,168 to 2,360 s each on 16 vCPUs (AMD EPYC).", "r²SCAN+rVV10 force constants in VASP, 4 runs (97 to 102 atoms): 379 to 836 s each on 16 vCPUs (AMD EPYC, Intel Xeon).", "r²SCAN+rVV10 elastic constants in VASP, 4 runs (97 to 102 atoms): 851 to 1,527 s each on 16 vCPUs (AMD EPYC).", "HSE06 levels in VASP, 4 runs (97 to 102 atoms): 169 to 250 s each on 16 vCPUs (AMD EPYC).", "r²SCAN optical spectrum in VASP, 4 runs (97 to 102 atoms): 619 to 1,122 s each on 16 vCPUs (AMD EPYC).", "r²SCAN+rVV10 elastic constants in VASP, with no result, 2 runs: 650 to 735 s each on 16 vCPUs (Intel Xeon)."]}